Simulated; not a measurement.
{"formula": "YRh5InAs2", "space_group": "P4/mmm", "property": "plasma frequency and Fermi velocity", "method": {"name": "r²SCAN", "program": "The DFT code and BoltzTraP2 26.3.1", "known_error": "In our tests on 28 metals, its plasma frequencies missed the measured ones by 13% in the median and were mostly too high, most of all in the magnets Fe and FeSn, at 1.7 and 2.6 times the measured."}, "notes": ["BoltzTraP2 interpolated the bands from 858 irreducible k-points. The sums over the Fermi surface are at 300 K, without spin–orbit coupling. The plasma frequency is Drude's, unscreened. All electrons are taken to have one mean free path λ, which isn't calculated. Correlations that make electrons heavier are left out."], "structure": {"cell": {"a": 4.144, "c": 8.614}, "sites": [["Y", "1a", 0, 0, 0], ["Rh", "1d", 0.5, 0.5, 0.5], ["Rh", "4i", 0, 0.5, 0.2801], ["In", "1b", 0, 0, 0.5], ["As", "2h", 0.5, 0.5, 0.1456]], "relaxed_in": "r²SCAN", "starting_structure": "a calculated one from the Alexandria database"}, "values": {"plasma_frequency_eV": 3.14, "rms_fermi_velocity_1e5_m_per_s": 3.32, "resistivity_times_mean_free_path_1e-16_ohm_m2": 18.3, "lowest_plasma_frequency_eV": 2.71, "highest_plasma_frequency_eV": 3.33, "resistivity_times_mean_free_path_along_best_axis_1e-16_ohm_m2": 15.1, "resistivity_times_mean_free_path_along_worst_axis_1e-16_ohm_m2": 31.4}, "ground_state": {"method": "r²SCAN", "program": "dft", "energy_above_hull_meV_per_atom": 53, "magnetic_order": "none"}, "notes_on_the_results": {"notes": ["The plasma frequency is 3.33 eV in the ab plane and 2.71 along c, with a root mean square of 3.14. On their own k-mesh, these sums have 0.56 states per eV and atom at the Fermi level.", "The resistivity times λ is 15.1 × 10⁻¹⁶ Ω m² in the ab plane and 31.4 along c, with a harmonic mean of 18.3."]}, "run_times": {"this_property": ["r²SCAN single point with band energies (9 atoms, 294 k-points, bands at 60 k-points): 14 s on 4 vCPUs (AMD EPYC).", "r²SCAN single point with band energies, 6 runs (9 atoms, 294 k-points): from 8 s (bands at 354 k-points) to 17 s (bands at 320 k-points) on 16 vCPUs (AMD EPYC), summing to 75 s.", "BoltzTraP2, band interpolation and Boltzmann transport, 4 runs (9 atoms, 5 bands): from 4 s (60 irreducible k-points) to 11 s (858 irreducible k-points) on 4 vCPUs (AMD EPYC), summing to 25 s.", "Together these used 23 vCPU-minutes."]}}